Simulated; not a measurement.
{"property": "capture of carriers at a defect's level", "host": "β-Ga₂O₃", "formula": "Ga2O3", "space_group": "C2/m", "defect": "Hf on a site of Ga next to S on a site of O", "symbol": "Hf_Ga–S_O", "level": "(+3/+2)", "lies_on": "site 1 of O's 3 kinds (3 Ga at a mean 1.91 Å in the crystal) and site 2 of Ga's 2 kinds (6 O at a mean 2.00 Å in the crystal)", "series": ["Capture at the levels of Hf_Ga–S_O in β-Ga₂O₃", "Capture at the (+3/+2) level of Hf_Ga in β-Ga₂O₃, alone and with a neighbouring defect", "Capture at the (+3/+2) level of S_O in β-Ga₂O₃, alone and with a neighbouring defect"], "method": "Every value is calculated by DFT, and not measured, in our plane-wave PAW DFT code. Each is under its method's name: the screened hybrid HSE06; DD-r²SCAN, which is r²SCAN with a share of 1/ε∞ = 0.265 of unscreened exact exchange; the middle-range hybrid HISS; or plain r²SCAN, whose gap is too narrow. The cell has 170 sites, on r²SCAN's lattice, with one mean-value k-point and smooth cutoffs centred on 510 eV (HSE06 and HISS) and 540 eV (DD-r²SCAN and r²SCAN). Each charge's start came from a search of many sites, shapes and spins in r²SCAN and HSE06, on an earlier build. HSE06 relaxed those starts. To find two states that a downhill path joins, one charge's structure is then given the other charge and relaxed. Each method relaxed both states at those spins, and followed each along the line through the minima, with closed shells kept unpolarised. Lower electronic states were searched for at both minima's structures, and not at the other points. The points take a looser SCF tolerance than the default, which moved a test's energy by under 0.2 meV. Where the carrier leaves its orbital on the defect, the difference of the two curves is extended as a straight line. Levels have Kumagai and Oba's correction (Phys. Rev. B 89, 195205), and count from that method's own band edges. The ions beyond the cell are added, as a second vibration that a point charge displaces, to the relaxation energies, Huang–Rhys factors, light, barriers and cross-sections. Cross-sections follow Alkauskas, Yan and Van de Walle (Phys. Rev. B 90, 075202), on each method's anharmonic curves. All take HSE06's electron–phonon coupling with the bands within 26 meV of the edge, uncorrected for the cell's charge, and a point charge's Sommerfeld factor at HSE06's harmonic mean mass. That analysis is by our own code. There is no spin–orbit coupling, dispersion term, vibrational entropy or narrowing of the gap by vibrations.", "lab_check": {"result": "This kind missed most of the marks that were set before it was compared with measurements. Only its levels passed. The figures are HSE06's, mostly for Si, Ge and GaN, and no gate oxide or silicon nitride was checked.", "levels": "Passed in HSE06 and DD-r²SCAN, and missed in the other two. 55 of 57 were found, and missed by 0.13 eV on average (10% of the gap), and by up to 0.67. DD-r²SCAN's missed by 0.13, HISS's by 0.18 and r²SCAN's by 0.28. Differences within a host missed by 0.14 eV, which is 90% of their mean size, though those over 0.2 eV had the right sign in 93% of pairs. The only three in oxides (Ga₂O₃ and ZnO) were all about 0.4 eV too shallow (34 to 71% of their depth). HSE06's gaps of GaN and AlN are 8% too narrow, and the other hybrids' 5 to 16% too wide. Oxides' gaps may be further off.", "relaxation_energies": "Missed. 20 were too large by 0.17 eV on average (53% of the measured mean), as an offset and not a factor, and the other hybrids' were larger still. In GaN about 0.07 eV of that comes from how the measured ones are defined. Changes within a host were good to 28%, and those over 0.1 eV had the right sign in 96% of pairs. Ten phonon energies were 37% too low, largely as they leave out the ions beyond the cell.", "light": "Missed. All 16 energies were too low, by 0.45 eV on average (17%; DD-r²SCAN's missed by 12% and HISS's by 11%) and by up to 1.3 in ZnO, though changes over 0.2 eV within a host all had the right sign. Ten widths in GaN were within 11% on average, but their order was unreliable.", "cross_sections": "Missed badly. 30 of 44 got a value. The 16 that release under three times their relaxation energy were off by a median factor of 10, and by up to 10⁵. The other 14 were off by a median factor of about 6,000, and by up to 10¹⁰ or more, nearly all too low, as were all 7 at attractive centres.", "barriers": "Missed. The cross-sections' own had a value for only 11, which missed by 0.02 eV on average, or as much as their size. Of the 16 classical barriers on the curves, 8 were under 0.1 eV, and the rest were 0.12 to 2.3 eV. So a high barrier or a small cross-section here doesn't show that the real capture is slow."}, "known_error": "A random sample, of 69 levels of 25 defects, was repeated in HSE06 in a cell about twice as large, at one k-point. In gaps over 2 eV the levels moved by 0.3% of the gap on average, the relaxation energies by 1.5% of their mean and the barriers by 5% of theirs. In narrower gaps those were 1.3%, 7% and 27%, the last mostly in a few cases. Cross-sections typically moved under twofold, but at worst by over 10⁵ (in Ge). By the later, fuller set of those repeats, about one in nine distances between the minima, and one in seven Huang–Rhys factors, moved by 10% or more. Searching 26 crossings in all coordinates changed their barriers by about 20% of their mean, and lowered 5 by over 0.1 eV. In a small cell, VASP's HSE06 repeated 172 sums of the two relaxation energies to 0.3% of their mean in the wider gaps, and to 0.5% in the narrower. In one more it ended in another electronic state, and was 55% higher. A barrier that rests on an extended curve is rough. Searching 61 defects again, with three times the random moves, found a lower state at 7 of their 183 stable charges (4%).", "definitions": "Q is the mass-weighted distance along the straight line from the higher charge's minimum (x = 0) to the lower's (x = 1). A charge's relaxation energy is its energy at the other's structure above its own minimum. Its phonon energy is from the cell's curvature along Q about that minimum, and its Huang–Rhys factor counts the phonons in its relaxation. A barrier on the curves is the least classical energy at which the two states meet, with the carrier at its band's edge. Tunnelling or a crossing off the line can make a real activation energy far lower, and a repulsive centre's field adds to it. Marcus's is (released − λ)²/4λ, for the mean relaxation energy λ, where the two are within twofold. A capture is inverted if it releases more than the final charge's relaxation energy. Light's energies are vertical ones, between the level and that band's edge. They're given where they lie in the gap and both charges keep the carrier on the defect, and don't show that it glows. A width is at half height, for a Gaussian. It takes one vibration along the line for all those in the cell, and so is narrower than they would give wherever soft and stiff ones both take part. A cross-section is for direct capture by many phonons alone, into one final structure, and is the coefficient over √(3kT/m), with the density-of-states mass. It leaves out capture through excited or hydrogen-like states, other vibrations, Auger capture and light, so a real one can be far larger. The carrier is taken to be in its band, though many oxides trap holes by themselves. A host's atom between the sites, with an empty site beside it, has sometimes just swung aside by about 1 Å, with its bonds whole. A small v is a vacancy.", "notes_with_values_in_HSE06_unless_they_name_another_method": ["In this host HSE06 traps a hole with no defect, about 0.24 eV from its band's edge. So a defect binds one only by as much as its level is deeper than that.", "Some of these results are doubtful; see the notes after them."], "band_gap_eV": {"HSE06": 4.21, "DD-r²SCAN": 5.54, "HISS": 5.39, "r²SCAN": 3.02}, "level_above_valence_band_eV": {"HSE06": 1.86, "DD-r²SCAN": 2.46, "HISS": 2.6, "r²SCAN": 0.73}, "distance_between_the_minima_u½Å": {"HSE06": 4.32, "DD-r²SCAN": 4.34, "HISS": 4.43, "r²SCAN": 4.57}, "longest_move_of_an_atom_Å": {"HSE06": 0.72, "DD-r²SCAN": 0.74, "HISS": 0.74, "r²SCAN": 0.75}, "part_of_each_relaxation_energy_from_ions_beyond_the_cell_eV": 0.3, "states": [{"charge": 3, "net_spin_μB": 0, "structure_in_HSE06": "One Hf lies on a 6-fold site of Ga, with 5 O at 1.99 to 2.14 Å and 1 S at 2.68 Å. One S lies 0.68 Å from a 3-fold site of O, with 1 O at 1.64 Å, 2 Ga at 2.27 to 2.39 Å and 1 Hf at 2.68 Å. Those two atoms are 2.68 Å apart. Of the host's other atoms, these have drawn apart: Ga–O from 1.94 to 2.99 Å.", "relaxation_energy_eV": {"HSE06": 2.74, "DD-r²SCAN": 2.99, "HISS": 3.26, "r²SCAN": 1.85}, "phonon_energy_meV": {"HSE06": 57, "DD-r²SCAN": 58, "HISS": 59, "r²SCAN": 56}, "Huang_Rhys_factor": {"HSE06": 47.0, "DD-r²SCAN": 50.0, "HISS": 54.0, "r²SCAN": 31.0}}, {"charge": 2, "net_spin_μB": 1, "structure_in_HSE06": "One Hf lies on a 6-fold site of Ga, with 5 O at 2.01 to 2.13 Å and 1 S at 2.57 Å. One S lies 0.60 Å from a 3-fold site of O, with 2 Ga at 2.23 to 2.34 Å, 3 O at 2.40 to 2.84 Å and 1 Hf at 2.57 Å. Those two atoms are 2.57 Å apart.", "relaxation_is_a_rough_one_from_an_extended_curve_in": "HSE06, HISS and r²SCAN", "relaxation_energy_eV": {"HSE06": 2.38, "DD-r²SCAN": 2.51, "HISS": 2.61, "r²SCAN": 2.36}, "phonon_energy_meV": {"HSE06": 34, "DD-r²SCAN": 34, "HISS": 33, "r²SCAN": 31}, "Huang_Rhys_factor": {"HSE06": 66.0, "DD-r²SCAN": 69.0, "HISS": 73.0, "r²SCAN": 69.0}}], "electron_capture": {"reaction": "Hf_Ga–S_O(+3) + e⁻ → Hf_Ga–S_O(+2)", "centre": "attractive", "energy_released_eV": {"HSE06": 2.35, "DD-r²SCAN": 3.08, "HISS": 2.79, "r²SCAN": 2.29}, "barrier_rests_on_an_extended_curve_in": "HSE06, DD-r²SCAN, HISS and r²SCAN", "barrier_on_the_curves_eV": {"HSE06": 0.0, "HISS": 0.01, "r²SCAN": 0.0}, "Marcus's_barrier_eV": {"HSE06": 0.0, "DD-r²SCAN": 0.01, "HISS": 0.0, "r²SCAN": 0.0}, "emitted_light_eV": {"DD-r²SCAN": 0.56}, "no_cross_section": "No usable electron–phonon coupling was obtained."}, "hole_capture": {"reaction": "Hf_Ga–S_O(+2) + h⁺ → Hf_Ga–S_O(+3)", "centre": "repulsive", "energy_released_eV": {"HSE06": 1.86, "DD-r²SCAN": 2.46, "HISS": 2.6, "r²SCAN": 0.73}, "barrier_on_the_curves_eV": {"DD-r²SCAN": 0.05, "HISS": 0.06}, "Marcus's_barrier_eV": {"HSE06": 0.05, "DD-r²SCAN": 0.01, "HISS": 0.01, "r²SCAN": 0.22}, "absorbed_light_that_frees_the_carrier_eV": {"DD-r²SCAN": 4.98}, "no_cross_section": "No usable electron–phonon coupling was obtained."}, "agreement_between_methods": {"the_level_lies": {"in the gap's lower half": "HSE06, DD-r²SCAN, HISS and r²SCAN"}, "the_lower_barrier_on_the_curves_is": {"the electron's": "HSE06, HISS and r²SCAN", "the hole's": "DD-r²SCAN"}, "the_electron's_capture_is": {"not inverted": "HSE06 and r²SCAN", "inverted": "DD-r²SCAN and HISS"}, "the_hole's_capture_is": {"not inverted": "HSE06, DD-r²SCAN, HISS and r²SCAN"}, "range_of_λ_among_the_hybrids_as_percent_of_its_mean": 14}, "atoms_in_HSE06": {"orbital_that_takes_the_carrier": "By Löwdin's projections at x = 0.43 and one k-point, which can make like atoms differ, it has 43% on S1 (mostly p), 31% on O1 (mostly p) and 7% on Hf1 (mostly d), and 2% on the half of the atoms that is furthest from the defect.", "bonds_and_near_distances_that_change_most_Å_from_+3_to_+2": ["Ga5–O1 2.993 → 2.128", "O1–S1 1.641 → 2.396", "Ga4–O1 2.231 → 2.020", "Ga5–O8 1.908 → 2.026", "Hf1–S1 2.678 → 2.575", "O7–Ga6 2.196 → 2.117"], "columns": "atom | place at x = 0, in Å from the defect's middle | move to x = 1, in Å | moments at x = 0 and 1, in μB | Bader charges likewise", "nearest_atoms": ["Hf1 | -0.44 0.97 0.81 | -0.04 -0.01 0.00 | 0.00 0.05 | 2.72 2.71", "S1 | 0.44 -0.97 -0.81 | -0.02 0.08 0.07 | 0.00 0.41 | -0.01 -0.77", "O1 | 1.87 -1.65 -1.23 | 0.42 -0.44 -0.38 | 0.00 0.39 | -1.25 -1.11", "O2 | -0.60 2.41 2.18 | -0.01 0.02 0.00 | 0.00 0.01 | -1.34 -1.35", "O3 | -0.08 2.43 -0.52 | -0.02 0.00 0.01 | 0.00 0.00 | -1.34 -1.35", "O4 | -2.37 0.80 0.26 | -0.04 0.02 0.01 | 0.00 0.01 | -1.35 -1.35", "O5 | 1.56 0.87 1.39 | -0.02 0.02 0.02 | 0.00 0.00 | -1.37 -1.37", "O6 | -0.60 -0.72 2.11 | 0.01 0.00 0.02 | 0.00 0.01 | -1.37 -1.37", "Ga1 | -0.72 -0.72 -2.75 | 0.04 0.01 0.08 | 0.00 0.01 | 1.89 1.88", "Ga2 | -0.49 -2.41 0.85 | 0.02 0.01 -0.04 | 0.00 0.01 | 1.98 1.97", "Ga3 | 2.87 -2.15 0.37 | -0.03 -0.04 -0.18 | 0.00 0.01 | 1.98 1.98", "Ga4 | 2.71 -0.53 -2.96 | 0.01 -0.09 0.04 | 0.00 0.00 | 2.05 2.06", "O7 | 0.83 -3.66 -3.49 | -0.03 -0.03 -0.03 | 0.00 0.00 | -1.34 -1.34", "Ga5 | 2.72 -3.87 -3.05 | -0.06 0.13 0.15 | 0.00 0.01 | 2.02 2.05", "Ga6 | 0.94 -5.27 -4.98 | 0.01 0.03 0.03 | 0.00 0.00 | 2.05 2.05", "O8 | 2.85 -5.28 -4.33 | -0.01 0.05 0.06 | 0.00 0.00 | -1.35 -1.34"]}, "curves_in_HSE06": {"columns": "x | Q in u½Å | the cell's energy in eV above its own minimum, of Hf_Ga–S_O(+3) | of Hf_Ga–S_O(+2). Brackets mark a point that the curve leaves out, as one charge's electrons are changing their state there or before it, and a dash one that wasn't obtained.", "points": ["-0.47 | -2.03 | 2.655 | –", "-0.37 | -1.60 | 1.448 | –", "-0.26 | -1.13 | 0.640 | (2.828)", "-0.16 | -0.69 | 0.212 | (2.372)", "0.00 | 0.00 | 0.000 | (1.949)", "0.14 | 0.62 | 0.120 | 1.523", "0.29 | 1.23 | 0.414 | 1.079", "0.43 | 1.85 | 0.807 | 0.694", "0.57 | 2.47 | 1.247 | 0.393", "0.71 | 3.09 | 1.691 | 0.177", "0.86 | 3.70 | 2.100 | 0.046", "1.00 | 4.32 | 2.444 | 0.000", "1.25 | 5.42 | (2.923) | 0.184", "1.44 | 6.23 | (3.408) | 0.680", "1.59 | 6.87 | – | 1.487", "1.72 | 7.43 | – | 2.707"]}, "host_crystal": {"primitive_cell_Å": ["0.0000 3.0398 0.0000", "-1.3888 0.0000 5.6410", "6.1283 -1.5199 0.0022"], "supercell_matrix": [[-2, -2, -1], [-4, 1, 0], [1, -1, -2]], "nearest_image_Å": 12.6, "means_over_directions_in_r²SCAN": {"optical_permittivity": 3.78, "static_permittivity": 11.0, "mean_longitudinal_optical_phonon_meV": 80}, "masses_of_one_band_and_valley_in_HSE06": {"electron": {"density_of_states": 0.27, "harmonic_mean": 0.27}, "hole": {"density_of_states": 3.7, "harmonic_mean": 3.6}}}, "notes_on_the_results": {"notes_with_values_in_HSE06_unless_they_name_another_method": ["At the other charge's structure Hf_Ga–S_O(+3) has a lower electronic state than the one whose values are given: by 0.18 eV in HSE06 (net spin 0 μB), 0.38 eV in DD-r²SCAN (net spin 2 μB), 0.30 eV in HISS (net spin 2 μB) and 0.18 eV in r²SCAN (net spin 2 μB).", "Hf_Ga–S_O(+2) is never the lowest charge (a negative U), by at least 0.55 eV: +3 and +1 are equal at 1.31 eV from the valence band's edge.", "In the search for starts this pair at +3 and +2 lay above its separated parts at every Fermi level, so there it isn't bound, and would last only while they can't move.", "In HSE06, DD-r²SCAN, HISS and r²SCAN an atom moves by over 0.6 Å, so one straight vibration describes the change only roughly.", "In r²SCAN the relaxation energy of Hf_Ga–S_O(+3) is from a calculated point that the curves leave out, where the carrier has partly spread. The extended curve passes above it, at 2.21 eV, since the spreading lowers that point and the extension can overshoot."]}, "run_times": ["HSE06 relaxation and search for lower electronic states in our DFT code, 3 runs (170 atoms): 25 to 41 s each on one H100.", "HSE06 in our DFT code: both charges' relaxations, the points of both curves, and the searches for lower electronic states (170 atoms): 317 s on one H100.", "HSE06 relaxation of the perfect supercell, and band edges in the primitive cell, in our DFT code (170 atoms): 19 s on one H200.", "HSE06 electron–phonon couplings with the band edges in our DFT code (170 atoms): 71 s on one H100.", "DD-r²SCAN in our DFT code: both charges' relaxations, the points of both curves, and the searches for lower electronic states (170 atoms): 383 s on one H100.", "DD-r²SCAN relaxation of the perfect supercell, and band edges in the primitive cell, in our DFT code (170 atoms): 17 s on one H200.", "HISS in our DFT code: both charges' relaxations, the points of both curves, and the searches for lower electronic states (170 atoms): 396 s on one H100.", "HISS relaxation of the perfect supercell, and band edges in the primitive cell, in our DFT code (170 atoms): 51 s on one H200.", "r²SCAN in our DFT code: both charges' relaxations, the points of both curves, and the searches for lower electronic states (170 atoms): 1,779 s on 32 vCPUs (AMD EPYC 9755).", "r²SCAN relaxation of the perfect supercell, and band edges in the primitive cell, in our DFT code (170 atoms): 20 s on 32 vCPUs (AMD EPYC)."]}